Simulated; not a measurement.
{"formula": "C17H14N2O3", "space_group": "P-1", "property": "electric field gradients and quadrupole couplings", "method": {"name": "r²SCAN+rVV10", "program": "dft", "known_error": "In our tests on 74 crystals, 83 quadrupole couplings of various elements lay typically 10% from the measured ones, and within 25% four times in five, though small ones can be far off."}, "notes": ["The gradients are for atoms at rest. Vzz is the tensor's principal value of largest size. A coupling is the size of eQVzz/h, for the isotope's tabulated quadrupole moment Q (Stone, IAEA, INDC(NDS)-0833, 2021). A site's number counts its element's sites in the structure's order.", "Our tests had no ²H, and no ¹⁴N in a molecule. Where water or a CH₃, NH₃ or NH₄ group turns, a measured coupling is an average, and can be far smaller.", "The remaining notes are on the crystal's structure and ground state.", "In a crystal of molecules, the gap in r²SCAN+rVV10 was typically 35 to 45% narrower than by G₀W₀ in our tests."], "caution": "Some of these results are doubtful; see the notes after them.", "structure": {"cell": {"a": 8.147, "b": 8.567, "c": 10.257, "alpha": 73.15, "beta": 71.9, "gamma": 86.02}, "sites": [["C", "2i", -0.0007, 0.1379, 0.0806], ["C", "2i", 0.0449, 0.2821, 0.9703], ["C", "2i", 0.0807, 0.628, 0.0843], ["C", "2i", 0.0855, 0.2784, 0.4593], ["C", "2i", 0.093, 0.7869, 0.4755], ["C", "2i", 0.1561, 0.3654, 0.5259], ["C", "2i", 0.1715, 0.9203, 0.8638], ["C", "2i", 0.1748, 0.8194, 0.3285], ["C", "2i", 0.1864, 0.2667, 0.3248], ["C", "2i", 0.1913, 0.8064, 0.5598], ["C", "2i", 0.23, 0.3349, 0.9117], ["C", "2i", 0.2501, 0.6868, 0.0299], ["C", "2i", 0.2958, 0.8326, 0.922], ["C", "2i", 0.3177, 0.4386, 0.4555], ["C", "2i", 0.3473, 0.3436, 0.2628], ["C", "2i", 0.3484, 0.864, 0.2738], ["C", "2i", 0.3637, 0.853, 0.4956], ["H", "2i", 0.0451, 0.514, 0.1679], ["H", "2i", 0.0986, 0.0681, 0.12], ["H", "2i", 0.0864, 0.3797, 0.6302], ["H", "2i", 0.1053, 0.8078, 0.2574], ["H", "2i", 0.1416, 0.2003, 0.2667], ["H", "2i", 0.1379, 0.7798, 0.6748], ["H", "2i", 0.3376, 0.0818, 0.7191], ["H", "2i", 0.3495, 0.6216, 0.0726], ["H", "2i", 0.3713, 0.5101, 0.5048], ["H", "2i", 0.3932, 0.4899, 0.7546], ["H", "2i", 0.4159, 0.8844, 0.1607], ["H", "2i", 0.4278, 0.8788, 0.8834], ["H", "2i", 0.425, 0.3387, 0.1572], ["H", "2i", 0.4427, 0.866, 0.5599], ["O", "2i", 0.2093, 0.0601, 0.7571], ["O", "2i", 0.265, 0.4552, 0.7914], ["O", "2i", 0.3389, 0.2721, 0.9693], ["N", "2i", 0.4127, 0.4295, 0.3258], ["N", "2i", 0.443, 0.88, 0.3553]], "relaxed_in": "r²SCAN+rVV10", "starting_structure": "a measured one from the Crystallography Open Database"}, "values": {"sites": {"C1": {"Vzz_1e21_V_per_m2": 2.23, "asymmetry": 0.14}, "C2": {"Vzz_1e21_V_per_m2": 2.38, "asymmetry": 0.57}, "C3": {"Vzz_1e21_V_per_m2": 2.44, "asymmetry": 0.15}, "C4": {"Vzz_1e21_V_per_m2": 3.37, "asymmetry": 0.33}, "C5": {"Vzz_1e21_V_per_m2": 3.37, "asymmetry": 0.34}, "C6": {"Vzz_1e21_V_per_m2": 3.07, "asymmetry": 0.1}, "C7": {"Vzz_1e21_V_per_m2": -3.44, "asymmetry": 0.22}, "C8": {"Vzz_1e21_V_per_m2": 3.07, "asymmetry": 0.11}, "C9": {"Vzz_1e21_V_per_m2": 2.95, "asymmetry": 0.09}, "C10": {"Vzz_1e21_V_per_m2": 3.05, "asymmetry": 0.08}, "C11": {"Vzz_1e21_V_per_m2": 3.63, "asymmetry": 0.82}, "C12": {"Vzz_1e21_V_per_m2": 3.16, "asymmetry": 0.06}, "C13": {"Vzz_1e21_V_per_m2": 2.17, "asymmetry": 0.25}, "C14": {"Vzz_1e21_V_per_m2": 2.97, "asymmetry": 0.69}, "C15": {"Vzz_1e21_V_per_m2": 3.19, "asymmetry": 0.72}, "C16": {"Vzz_1e21_V_per_m2": 3.19, "asymmetry": 0.7}, "C17": {"Vzz_1e21_V_per_m2": 3.03, "asymmetry": 0.66}, "H1": {"Vzz_1e21_V_per_m2": 2.93, "asymmetry": 0.05, "isotope": "2H", "quadrupole_coupling_size_MHz": 0.202, "highest_NQR_line_MHz": 0.154}, "H2": {"Vzz_1e21_V_per_m2": 2.91, "asymmetry": 0.04, "isotope": "2H", "quadrupole_coupling_size_MHz": 0.201, "highest_NQR_line_MHz": 0.153}, "H3": {"Vzz_1e21_V_per_m2": 2.86, "asymmetry": 0.06, "isotope": "2H", "quadrupole_coupling_size_MHz": 0.197, "highest_NQR_line_MHz": 0.151}, "H4": {"Vzz_1e21_V_per_m2": 2.82, "asymmetry": 0.06, "isotope": "2H", "quadrupole_coupling_size_MHz": 0.195, "highest_NQR_line_MHz": 0.149}, "H5": {"Vzz_1e21_V_per_m2": 2.86, "asymmetry": 0.06, "isotope": "2H", "quadrupole_coupling_size_MHz": 0.198, "highest_NQR_line_MHz": 0.151}, "H6": {"Vzz_1e21_V_per_m2": 2.83, "asymmetry": 0.07, "isotope": "2H", "quadrupole_coupling_size_MHz": 0.195, "highest_NQR_line_MHz": 0.15}, "H7": {"Vzz_1e21_V_per_m2": 2.45, "asymmetry": 0.18, "isotope": "2H", "quadrupole_coupling_size_MHz": 0.169, "highest_NQR_line_MHz": 0.135}, "H8": {"Vzz_1e21_V_per_m2": 2.85, "asymmetry": 0.05, "isotope": "2H", "quadrupole_coupling_size_MHz": 0.197, "highest_NQR_line_MHz": 0.15}, "H9": {"Vzz_1e21_V_per_m2": 2.83, "asymmetry": 0.07, "isotope": "2H", "quadrupole_coupling_size_MHz": 0.196, "highest_NQR_line_MHz": 0.15}, "H10": {"Vzz_1e21_V_per_m2": 1.92, "asymmetry": 0.12, "isotope": "2H", "quadrupole_coupling_size_MHz": 0.132, "highest_NQR_line_MHz": 0.103}, "H11": {"Vzz_1e21_V_per_m2": 2.75, "asymmetry": 0.09, "isotope": "2H", "quadrupole_coupling_size_MHz": 0.19, "highest_NQR_line_MHz": 0.147}, "H12": {"Vzz_1e21_V_per_m2": 2.9, "asymmetry": 0.07, "isotope": "2H", "quadrupole_coupling_size_MHz": 0.2, "highest_NQR_line_MHz": 0.154}, "H13": {"Vzz_1e21_V_per_m2": 2.8, "asymmetry": 0.06, "isotope": "2H", "quadrupole_coupling_size_MHz": 0.193, "highest_NQR_line_MHz": 0.148}, "H14": {"Vzz_1e21_V_per_m2": 2.8, "asymmetry": 0.07, "isotope": "2H", "quadrupole_coupling_size_MHz": 0.193, "highest_NQR_line_MHz": 0.149}, "O1": {"Vzz_1e21_V_per_m2": 14.5, "asymmetry": 0.55, "isotope": "17O", "quadrupole_coupling_size_MHz": 8.98, "highest_NQR_line_MHz": 2.56}, "O2": {"Vzz_1e21_V_per_m2": 12.4, "asymmetry": 0.15, "isotope": "17O", "quadrupole_coupling_size_MHz": 7.66, "highest_NQR_line_MHz": 2.29}, "O3": {"Vzz_1e21_V_per_m2": -14.6, "asymmetry": 0.13, "isotope": "17O", "quadrupole_coupling_size_MHz": 9.04, "highest_NQR_line_MHz": 2.7}, "N1": {"Vzz_1e21_V_per_m2": -8.15, "asymmetry": 0.25, "Vzz_axis": "at 59° to its shortest bond (to C)", "isotope": "14N", "quadrupole_coupling_size_MHz": 4.03, "highest_NQR_line_MHz": 3.27}, "N2": {"Vzz_1e21_V_per_m2": -8.48, "asymmetry": 0.27, "Vzz_axis": "at 59° to its shortest bond (to C)", "isotope": "14N", "quadrupole_coupling_size_MHz": 4.19, "highest_NQR_line_MHz": 3.43}}}, "ground_state": {"method": "r²SCAN+rVV10", "program": "dft", "energy_above_hull_meV_per_atom": 195, "magnetic_order": "none"}, "notes_on_the_results": {"notes": ["By Löwdin's projections, N1's p orbital along the axis of Vzz holds 1.55 electrons, and the two across it 1.17 each on average; N2's p orbital along the axis of Vzz holds 1.56 electrons, and the two across it 1.17 each on average. These counts move charge from anions to cations, so they compare only between sites with like neighbours, and to about 0.03 electron. In our tests such counts followed large changes of a gradient, but not always those of about 10%.", "Where the asymmetry is near 1, Vzz's sign and axis say little."]}, "run_times": {"this_property": ["r²SCAN+rVV10 single point with electric field gradients (72 atoms, 75 k-points): 24 s on 16 vCPUs (AMD EPYC).", "r²SCAN+rVV10 single point (72 atoms, 75 k-points): 39 s on 16 vCPUs (AMD EPYC).", "Together these used 17 vCPU-minutes."]}}